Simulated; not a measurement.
{"material": "amorphous Ta₀.₇Ca₀.₃O₁.₄₉N₀.₃₇ on GaN", "family": "amorphous insulators on GaN and silicon carbide", "design": {"channel": "GaN", "host": "Ta", "guest": "Ca", "share": 0.3, "nitrogen": 0.2}, "what": "one periodic stack of amorphous Ta₀.₇Ca₀.₃O₁.₄₉N₀.₃₇ and GaN(0001), with two interfaces", "formula": "Ca11Ga120Ta26H18N136O61", "method": "Quenched from the melt with the learned potential PET-MAD, and partly relaxed in r²SCAN with the channel's inner planes held. The barriers use this stack's line-up, HSE06 edges for the channel, and dielectric-dependent PBE0 edges for the vibrating glass. The channel is two mirrored halves, whose backs are capped with hydrogen and face each other across a gap.", "check_against_measurements": {"summary": "Barriers for holes were compared with 18 photoemission values from three groups, mostly of simple oxides on GaN. A change of insulator within one group's values was 0.63 eV off, against 1.03 eV for predicting no change, but among the metal oxides alone it was hardly better than predicting no change. Barriers for electrons failed the same check (1.6 eV off, no better than no change), and oxynitrides, the interface's own dipole and the other properties are unchecked.", "properties": {"barrier for holes": {"bar": "missed, with an error in a change of 0.63 eV, where 0.5 was allowed and predicting no change gives 1.03", "least_change_taken_as_resolved": "0.65 eV"}}, "failed": {"barrier for electrons": "an error in a change of 1.63 eV, against a bar of 0.50 and 1.60 for predicting no change"}}, "known_limit": "Against 12 measured cases on GaN and SiC, ten of this method's conduction edges were within about 0.8 eV, as often high as low. MgO's was about 3 eV too low, and that of an oxide of Al and Ti 1.5 eV too high. So a change in the barrier for electrons between insulators was no better than predicting none.", "caveats": ["By our own rule, a cell is partly crystallised if its cations' strongest Bragg peak is over half a perfect crystal's. Glassy ones have 0.15 to 0.4 of it, and some lie between.", "The hybrid's gaps of these glasses can miss those of real films by about 2 eV either way. Silica's is 9.9 eV against a measured 8.9 (Afanas'ev and Stesmans, 2000), and MgO's barriers on GaN are 2.3 eV for holes and 0.1 for electrons, against a measured 1.2 and 2.8 (Supardan and colleagues, 2019)."], "against_photoemission": "This very pair wasn't compared. In the check's Ta₂O₅ on GaN, the insulator's conduction edge over the channel's valence edge is 0.78 eV above one group's measured value, and the barrier for holes is 0.44 eV above one group's measured value. Nitrogen moves the valence edge, and this design may miss by another amount.", "quench_ps": 13.8, "partly_crystallised": false, "strongest_bragg_peak_of_the_cations": 0.405, "barriers_ev": {"electrons": 0.852, "holes": 0.601}, "r2scan_gap_at_one_k_point_ev": 2.177, "largest_force_left_ev_angstrom": 0.064, "structure_from_learned_potential": {"lattice_angstrom": [[9.567, 5.524, 0.0], [-9.567, 5.524, 0.0], [0.0, 0.0, 46.132]], "sites_fractional": [["Ga", 0.0064, 0.5052, 0.6113], ["Ga", 0.1707, 0.8357, 0.6056], ["Ga", 0.9997, 0.9995, 0.6071], ["Ga", 0.1747, 0.3328, 0.6091], ["Ga", 0.3381, 0.67, 0.606], ["Ga", 0.3335, 0.1654, 0.6057], ["Ga", 0.5007, 0.4983, 0.61], ["Ga", 0.6681, 0.8371, 0.6083], ["Ga", 0.5028, 0.0027, 0.61], ["Ga", 0.671, 0.339, 0.6087], ["Ga", 0.8363, 0.6679, 0.6093], ["Ga", 0.8399, 0.1716, 0.6053], ["N", 0.1699, 0.668, 0.5935], ["N", 0.3394, 0.0021, 0.5933], ["N", 0.166, 0.165, 0.5935], ["N", 0.3375, 0.5011, 0.5947], ["N", 0.5042, 0.8388, 0.594], ["N", 0.5021, 0.3349, 0.5943], ["N", 0.6667, 0.6675, 0.5958], ["N", 0.8336, 0.0011, 0.5933], ["N", 0.6694, 0.1709, 0.5951], ["N", 0.8395, 0.5034, 0.595], ["N", 0.0012, 0.8325, 0.5941], ["N", 0.009, 0.3389, 0.5953], ["Ga", 0.1663, 0.666, 0.5517], ["Ga", 0.3347, 0.0001, 0.5514], ["Ga", 0.1661, 0.1665, 0.5515], ["Ga", 0.3341, 0.4997, 0.5521], ["Ga", 0.5009, 0.8348, 0.5519], ["Ga", 0.5008, 0.3342, 0.552], ["Ga", 0.6664, 0.6665, 0.5527], ["Ga", 0.833, 0.9996, 0.5514], ["Ga", 0.6661, 0.1671, 0.5522], ["Ga", 0.8349, 0.5007, 0.5526], ["Ga", 0.9997, 0.8327, 0.5518], ["Ga", 0.0022, 0.3354, 0.5524], ["N", 0.0, 0.5, 0.538], ["N", 0.1667, 0.8333, 0.538], ["N", 0.0, 0.0, 0.538], ["N", 0.1667, 0.3333, 0.538], ["N", 0.3333, 0.6667, 0.538], ["N", 0.3333, 0.1667, 0.538], ["N", 0.5, 0.5, 0.538], ["N", 0.6667, 0.8333, 0.538], ["N", 0.5, 0.0, 0.538], ["N", 0.6667, 0.3333, 0.538], ["N", 0.8333, 0.6667, 0.538], ["N", 0.8333, 0.1667, 0.538], ["Ga", 0.0, 0.5, 0.4956], ["Ga", 0.1667, 0.8333, 0.4956], ["Ga", 0.0, 0.0, 0.4956], ["Ga", 0.1667, 0.3333, 0.4956], ["Ga", 0.3333, 0.6667, 0.4956], ["Ga", 0.3333, 0.1667, 0.4956], ["Ga", 0.5, 0.5, 0.4956], ["Ga", 0.6667, 0.8333, 0.4956], ["Ga", 0.5, 0.0, 0.4956], ["Ga", 0.6667, 0.3333, 0.4956], ["Ga", 0.8333, 0.6667, 0.4956], ["Ga", 0.8333, 0.1667, 0.4956], ["N", 0.1667, 0.6667, 0.4817], ["N", 0.3333, 1.0, 0.4817], ["N", 0.1667, 0.1667, 0.4817], ["N", 0.3333, 0.5, 0.4817], ["N", 0.5, 0.8333, 0.4817], ["N", 0.5, 0.3333, 0.4817], ["N", 0.6667, 0.6667, 0.4817], ["N", 0.8333, 1.0, 0.4817], ["N", 0.6667, 0.1667, 0.4817], ["N", 0.8333, 0.5, 0.4817], ["N", 0.0, 0.8333, 0.4817], ["N", 1.0, 0.3333, 0.4817], ["Ga", 0.1667, 0.6667, 0.4393], ["Ga", 0.3333, 1.0, 0.4393], ["Ga", 0.1667, 0.1667, 0.4393], ["Ga", 0.3333, 0.5, 0.4393], ["Ga", 0.5, 0.8333, 0.4393], ["Ga", 0.5, 0.3333, 0.4393], ["Ga", 0.6667, 0.6667, 0.4393], ["Ga", 0.8333, 1.0, 0.4393], ["Ga", 0.6667, 0.1667, 0.4393], ["Ga", 0.8333, 0.5, 0.4393], ["Ga", 0.0, 0.8333, 0.4393], ["Ga", 1.0, 0.3333, 0.4393], ["N", 0.0, 0.5, 0.4254], ["N", 0.1667, 0.8333, 0.4254], ["N", 0.0, 0.0, 0.4254], ["N", 0.1667, 0.3333, 0.4254], ["N", 0.3333, 0.6667, 0.4254], ["N", 0.3333, 0.1667, 0.4254], ["N", 0.5, 0.5, 0.4254], ["N", 0.6667, 0.8333, 0.4254], ["N", 0.5, 0.0, 0.4254], ["N", 0.6667, 0.3333, 0.4254], ["N", 0.8333, 0.6667, 0.4254], ["N", 0.8333, 0.1667, 0.4254], ["Ga", 0.0, 0.5, 0.383], ["Ga", 0.1667, 0.8333, 0.383], ["Ga", 0.0, 0.0, 0.383], ["Ga", 0.1667, 0.3333, 0.383], ["Ga", 0.3333, 0.6667, 0.383], ["Ga", 0.3333, 0.1667, 0.383], ["Ga", 0.5, 0.5, 0.383], ["Ga", 0.6667, 0.8333, 0.383], ["Ga", 0.5, 0.0, 0.383], ["Ga", 0.6667, 0.3333, 0.383], ["Ga", 0.8333, 0.6667, 0.383], ["Ga", 0.8333, 0.1667, 0.383], ["N", 0.1667, 0.6667, 0.3691], ["N", 0.3333, 1.0, 0.3691], ["N", 0.1667, 0.1667, 0.3691], ["N", 0.3333, 0.5, 0.3691], ["N", 0.5, 0.8333, 0.3691], ["N", 0.5, 0.3333, 0.3691], ["N", 0.6667, 0.6667, 0.3691], ["N", 0.8333, 1.0, 0.3691], ["N", 0.6667, 0.1667, 0.3691], ["N", 0.8333, 0.5, 0.3691], ["N", 0.0, 0.8333, 0.3691], ["N", 1.0, 0.3333, 0.3691], ["H", 0.3333, 1.0, 0.347], ["H", 0.1667, 0.1667, 0.347], ["H", 0.3333, 0.5, 0.347], ["H", 0.5, 0.8333, 0.347], ["H", 0.6667, 0.6667, 0.347], ["H", 0.6667, 0.1667, 0.347], ["H", 0.8333, 0.5, 0.347], ["H", 0.0, 0.8333, 0.347], ["H", 1.0, 0.3333, 0.347], ["Ga", 0.9967, 0.4934, 0.9971], ["Ga", 0.1657, 0.8312, 0.9998], ["Ga", 0.9983, 0.0014, 0.0022], ["Ga", 0.1654, 0.3337, 0.0028], ["Ga", 0.3324, 0.6632, 0.9984], ["Ga", 0.329, 0.1682, 0.0008], ["Ga", 0.5014, 0.4972, 0.0008], ["Ga", 0.6639, 0.8282, 0.9986], ["Ga", 0.5025, 0.0002, 0.999], ["Ga", 0.6635, 0.3287, 0.0026], ["Ga", 0.8326, 0.6651, 0.0018], ["Ga", 0.8347, 0.165, 0.9994], ["N", 0.1643, 0.6622, 0.012], ["N", 0.3334, 1.0, 0.0124], ["N", 0.1635, 0.166, 0.016], ["N", 0.3358, 0.5005, 0.0136], ["N", 0.4982, 0.8304, 0.0126], ["N", 0.4978, 0.3312, 0.0156], ["N", 0.6658, 0.6652, 0.0144], ["N", 0.8275, 0.9945, 0.0136], ["N", 0.6676, 0.1637, 0.0142], ["N", 0.8333, 0.4977, 0.0131], ["N", 0.0001, 0.8329, 0.0146], ["N", 0.9983, 0.3333, 0.0147], ["Ga", 0.1661, 0.6653, 0.0552], ["Ga", 0.3337, 0.0001, 0.0556], ["Ga", 0.1666, 0.1666, 0.0573], ["Ga", 0.3342, 0.5006, 0.0562], ["Ga", 0.5, 0.8328, 0.0555], ["Ga", 0.4995, 0.3333, 0.057], ["Ga", 0.6665, 0.6669, 0.0564], ["Ga", 0.832, 0.9992, 0.0561], ["Ga", 0.667, 0.1657, 0.0563], ["Ga", 0.8342, 0.4998, 0.056], ["Ga", 0.0004, 0.8335, 0.0566], ["Ga", 0.9992, 0.3336, 0.0564], ["N", 0.0, 0.5, 0.0702], ["N", 0.1667, 0.8333, 0.0702], ["N", 0.0, 0.0, 0.0702], ["N", 0.1667, 0.3333, 0.0702], ["N", 0.3333, 0.6667, 0.0702], ["N", 0.3333, 0.1667, 0.0702], ["N", 0.5, 0.5, 0.0702], ["N", 0.6667, 0.8333, 0.0702], ["N", 0.5, 0.0, 0.0702], ["N", 0.6667, 0.3333, 0.0702], ["N", 0.8333, 0.6667, 0.0702], ["N", 0.8333, 0.1667, 0.0702], ["Ga", 0.0, 0.5, 0.1126], ["Ga", 0.1667, 0.8333, 0.1126], ["Ga", 0.0, 0.0, 0.1126], ["Ga", 0.1667, 0.3333, 0.1126], ["Ga", 0.3333, 0.6667, 0.1126], ["Ga", 0.3333, 0.1667, 0.1126], ["Ga", 0.5, 0.5, 0.1126], ["Ga", 0.6667, 0.8333, 0.1126], ["Ga", 0.5, 0.0, 0.1126], ["Ga", 0.6667, 0.3333, 0.1126], ["Ga", 0.8333, 0.6667, 0.1126], ["Ga", 0.8333, 0.1667, 0.1126], ["N", 0.1667, 0.6667, 0.1265], ["N", 0.3333, 1.0, 0.1265], ["N", 0.1667, 0.1667, 0.1265], ["N", 0.3333, 0.5, 0.1265], ["N", 0.5, 0.8333, 0.1265], ["N", 0.5, 0.3333, 0.1265], ["N", 0.6667, 0.6667, 0.1265], ["N", 0.8333, 1.0, 0.1265], ["N", 0.6667, 0.1667, 0.1265], ["N", 0.8333, 0.5, 0.1265], ["N", 0.0, 0.8333, 0.1265], ["N", 1.0, 0.3333, 0.1265], ["Ga", 0.1667, 0.6667, 0.1689], ["Ga", 0.3333, 1.0, 0.1689], ["Ga", 0.1667, 0.1667, 0.1689], ["Ga", 0.3333, 0.5, 0.1689], ["Ga", 0.5, 0.8333, 0.1689], ["Ga", 0.5, 0.3333, 0.1689], ["Ga", 0.6667, 0.6667, 0.1689], ["Ga", 0.8333, 1.0, 0.1689], ["Ga", 0.6667, 0.1667, 0.1689], ["Ga", 0.8333, 0.5, 0.1689], ["Ga", 0.0, 0.8333, 0.1689], ["Ga", 1.0, 0.3333, 0.1689], ["N", 0.0, 0.5, 0.1828], ["N", 0.1667, 0.8333, 0.1828], ["N", 0.0, 0.0, 0.1828], ["N", 0.1667, 0.3333, 0.1828], ["N", 0.3333, 0.6667, 0.1828], ["N", 0.3333, 0.1667, 0.1828], ["N", 0.5, 0.5, 0.1828], ["N", 0.6667, 0.8333, 0.1828], ["N", 0.5, 0.0, 0.1828], ["N", 0.6667, 0.3333, 0.1828], ["N", 0.8333, 0.6667, 0.1828], ["N", 0.8333, 0.1667, 0.1828], ["Ga", 0.0, 0.5, 0.2252], ["Ga", 0.1667, 0.8333, 0.2252], ["Ga", 0.0, 0.0, 0.2252], ["Ga", 0.1667, 0.3333, 0.2252], ["Ga", 0.3333, 0.6667, 0.2252], ["Ga", 0.3333, 0.1667, 0.2252], ["Ga", 0.5, 0.5, 0.2252], ["Ga", 0.6667, 0.8333, 0.2252], ["Ga", 0.5, 0.0, 0.2252], ["Ga", 0.6667, 0.3333, 0.2252], ["Ga", 0.8333, 0.6667, 0.2252], ["Ga", 0.8333, 0.1667, 0.2252], ["N", 0.1667, 0.6667, 0.2391], ["N", 0.3333, 1.0, 0.2391], ["N", 0.1667, 0.1667, 0.2391], ["N", 0.3333, 0.5, 0.2391], ["N", 0.5, 0.8333, 0.2391], ["N", 0.5, 0.3333, 0.2391], ["N", 0.6667, 0.6667, 0.2391], ["N", 0.8333, 1.0, 0.2391], ["N", 0.6667, 0.1667, 0.2391], ["N", 0.8333, 0.5, 0.2391], ["N", 0.0, 0.8333, 0.2391], ["N", 1.0, 0.3333, 0.2391], ["H", 0.3333, 1.0, 0.2612], ["H", 0.1667, 0.1667, 0.2612], ["H", 0.3333, 0.5, 0.2612], ["H", 0.5, 0.8333, 0.2612], ["H", 0.6667, 0.6667, 0.2612], ["H", 0.6667, 0.1667, 0.2612], ["H", 0.8333, 0.5, 0.2612], ["H", 0.0, 0.8333, 0.2612], ["H", 1.0, 0.3333, 0.2612], ["O", 0.9961, 0.1212, 0.7567], ["O", 0.1645, 0.562, 0.771], ["Ta", 0.6962, 0.0397, 0.6681], ["O", 0.99, 0.5021, 0.8259], ["Ta", 0.4925, 0.3064, 0.9398], ["O", 0.8159, 0.6717, 0.6497], ["O", 0.8224, 0.9355, 0.8627], ["Ca", 0.0475, 0.3423, 0.6769], ["O", 0.2483, 0.0785, 0.7818], ["O", 0.3424, 0.1329, 0.6971], ["Ta", 0.5486, 0.0586, 0.9209], ["O", 0.6019, 0.5246, 0.7565], ["N", 0.4325, 0.1337, 0.9154], ["O", 0.6685, 0.8602, 0.6492], ["Ta", 0.7673, 0.2971, 0.7252], ["O", 0.8457, 0.1677, 0.6462], ["O", 0.356, 0.6858, 0.6463], ["O", 0.7223, 0.3299, 0.8386], ["O", 0.3333, 0.6483, 0.9581], ["Ca", 0.3097, 0.735, 0.7373], ["Ca", 0.1354, 0.3671, 0.7463], ["O", 0.4481, 0.945, 0.7634], ["N", 0.5226, 0.6307, 0.9053], ["N", 0.8168, 0.2804, 0.7801], ["Ta", 0.9217, 0.3144, 0.9307], ["O", 0.4737, 0.2774, 0.8658], ["Ca", 0.0977, 0.136, 0.8033], ["O", 0.6524, 0.7863, 0.9581], ["O", 0.6941, 0.6744, 0.6927], ["Ta", 0.6855, 0.5031, 0.6764], ["O", 0.3438, 0.0178, 0.86], ["O", 0.8389, 0.6872, 0.9613], ["N", 0.2126, 0.801, 0.8152], ["N", 0.605, 0.0692, 0.8739], ["Ta", 0.4054, 0.4546, 0.8102], ["O", 0.9744, 0.4621, 0.9573], ["Ta", 0.9621, 0.8949, 0.8777], ["O", 0.0357, 0.236, 0.9132], ["O", 0.8066, 0.8079, 0.747], ["Ta", 0.2953, 0.9415, 0.7859], ["O", 0.4899, 0.4755, 0.6511], ["O", 0.7282, 0.1052, 0.7394], ["N", 0.7176, 0.0818, 0.8203], ["Ta", 0.666, 0.9584, 0.8522], ["O", 0.1551, 0.332, 0.9627], ["Ca", 0.4796, 0.6442, 0.6823], ["O", 0.4908, 0.0843, 0.8083], ["Ta", 0.0783, 0.6344, 0.7938], ["N", 0.3559, 0.4484, 0.8502], ["Ta", 0.2793, 0.1185, 0.8831], ["Ta", 0.0056, 0.8554, 0.9419], ["Ta", 0.6089, 0.6944, 0.76], ["O", 0.4878, 0.6878, 0.7323], ["O", 0.2588, 0.3498, 0.7845], ["O", 0.5126, 0.6427, 0.7965], ["Ta", 0.5443, 0.1623, 0.8467], ["O", 0.9862, 0.7665, 0.859], ["O", 0.1365, 0.8209, 0.9598], ["Ca", 0.9437, 0.7144, 0.7344], ["O", 0.5369, 0.4993, 0.9605], ["O", 0.3199, 0.1464, 0.6455], ["Ta", 0.1515, 0.1924, 0.9403], ["O", 0.4407, 0.8597, 0.9077], ["O", 0.2063, 0.3191, 0.6486], ["N", 0.3189, 0.2116, 0.9613], ["N", 0.6846, 0.9165, 0.7733], ["O", 0.5128, 0.3939, 0.6976], ["Ta", 0.6707, 0.6591, 0.9345], ["Ta", 0.2056, 0.6714, 0.6687], ["O", 0.3051, 0.2849, 0.9064], ["O", 0.9562, 0.3535, 0.7215], ["O", 0.9108, 0.6104, 0.7782], ["O", 0.6777, 0.3794, 0.6479], ["O", 0.243, 0.5944, 0.8931], ["O", 0.7275, 0.2167, 0.9205], ["O", 0.0152, 0.2604, 0.8281], ["Ca", 0.4133, 0.2733, 0.7423], ["O", 0.6984, 0.189, 0.6919], ["Ca", 0.303, 0.7903, 0.8604], ["O", 0.7922, 0.4772, 0.7066], ["Ca", 0.1214, 0.3719, 0.8721], ["N", 0.5112, 0.0095, 0.6527], ["O", 0.1989, 0.8451, 0.6455], ["Ta", 0.6413, 0.0647, 0.7786], ["N", 0.1211, 0.9868, 0.9087], ["Ta", 0.3388, 0.9899, 0.6714], ["O", 0.6653, 0.5671, 0.855], ["O", 0.2397, 0.309, 0.7054], ["Ca", 0.6987, 0.4264, 0.787], ["Ta", 0.8258, 0.9936, 0.7414], ["O", 0.6172, 0.4602, 0.912], ["O", 0.621, 0.3012, 0.9634], ["Ta", 0.8527, 0.8522, 0.6752], ["Ta", 0.8681, 0.291, 0.8187], ["O", 0.9509, 0.412, 0.8939], ["O", 0.1281, 0.0816, 0.857], ["N", 0.2801, 0.8392, 0.6968], ["N", 0.7894, 0.9773, 0.6978], ["O", 0.987, 0.8667, 0.6992], ["O", 0.4957, 0.3559, 0.808], ["N", 0.0406, 0.5274, 0.6513], ["O", 0.5227, 0.0005, 0.9595], ["N", 0.0179, 0.0146, 0.9607], ["Ta", 0.5093, 0.479, 0.8758], ["Ta", 0.3375, 0.2912, 0.6742], ["O", 0.1625, 0.8021, 0.7599], ["O", 0.9669, 0.971, 0.6458], ["O", 0.8593, 0.1732, 0.9608], ["O", 0.2297, 0.5657, 0.6982], ["Ta", 0.3841, 0.6768, 0.9193], ["Ca", 0.8556, 0.5261, 0.8691], ["O", 0.6103, 0.2625, 0.7495], ["O", 0.5028, 0.802, 0.8455], ["N", 0.8485, 0.7755, 0.9103]]}, "structure_after_r2scan": {"lattice_angstrom": [[9.567, 5.524, 0.0], [-9.567, 5.524, 0.0], [0.0, 0.0, 46.132]], "sites_fractional": [["Ga", 0.0036, 0.5026, 0.6112], ["Ga", 0.1692, 0.834, 0.6055], ["Ga", 0.9976, 0.9967, 0.6083], ["Ga", 0.1735, 0.3313, 0.609], ["Ga", 0.3367, 0.6684, 0.6056], ["Ga", 0.331, 0.1629, 0.6062], ["Ga", 0.499, 0.4963, 0.6104], ["Ga", 0.6668, 0.836, 0.609], ["Ga", 0.5017, 0.0015, 0.6102], ["Ga", 0.6691, 0.3373, 0.6095], ["Ga", 0.8341, 0.6658, 0.6102], ["Ga", 0.8381, 0.1695, 0.6066], ["N", 0.1684, 0.6664, 0.5933], ["N", 0.3383, 0.0007, 0.5934], ["N", 0.1636, 0.162, 0.5938], ["N", 0.3368, 0.4995, 0.5946], ["N", 0.5036, 0.838, 0.5941], ["N", 0.5001, 0.3326, 0.5948], ["N", 0.6655, 0.6662, 0.5963], ["N", 0.833, 0.0001, 0.5939], ["N", 0.6687, 0.1699, 0.5955], ["N", 0.8365, 0.5017, 0.5953], ["N", 0.999, 0.8306, 0.5946], ["N", 0.0068, 0.336, 0.5955], ["Ga", 0.1661, 0.6658, 0.5516], ["Ga", 0.3348, 0.0002, 0.5515], ["Ga", 0.1656, 0.166, 0.5518], ["Ga", 0.3341, 0.4994, 0.5521], ["Ga", 0.5011, 0.835, 0.552], ["Ga", 0.5007, 0.334, 0.5523], ["Ga", 0.6663, 0.6665, 0.553], ["Ga", 0.8331, 0.9997, 0.5519], ["Ga", 0.6662, 0.1672, 0.5526], ["Ga", 0.8344, 0.5007, 0.5528], ["Ga", 0.9991, 0.8325, 0.5521], ["Ga", 0.0017, 0.3347, 0.5526], ["N", 0.0, 0.5, 0.538], ["N", 0.1667, 0.8333, 0.538], ["N", 0.0, 0.0, 0.538], ["N", 0.1667, 0.3333, 0.538], ["N", 0.3333, 0.6667, 0.538], ["N", 0.3333, 0.1667, 0.538], ["N", 0.5, 0.5, 0.538], ["N", 0.6667, 0.8333, 0.538], ["N", 0.5, 0.0, 0.538], ["N", 0.6667, 0.3333, 0.538], ["N", 0.8333, 0.6667, 0.538], ["N", 0.8333, 0.1667, 0.538], ["Ga", 0.0, 0.5, 0.4956], ["Ga", 0.1667, 0.8333, 0.4956], ["Ga", 0.0, 0.0, 0.4956], ["Ga", 0.1667, 0.3333, 0.4956], ["Ga", 0.3333, 0.6667, 0.4956], ["Ga", 0.3333, 0.1667, 0.4956], ["Ga", 0.5, 0.5, 0.4956], ["Ga", 0.6667, 0.8333, 0.4956], ["Ga", 0.5, 0.0, 0.4956], ["Ga", 0.6667, 0.3333, 0.4956], ["Ga", 0.8333, 0.6667, 0.4956], ["Ga", 0.8333, 0.1667, 0.4956], ["N", 0.1667, 0.6667, 0.4817], ["N", 0.3333, 1.0, 0.4817], ["N", 0.1667, 0.1667, 0.4817], ["N", 0.3333, 0.5, 0.4817], ["N", 0.5, 0.8333, 0.4817], ["N", 0.5, 0.3333, 0.4817], ["N", 0.6667, 0.6667, 0.4817], ["N", 0.8333, 1.0, 0.4817], ["N", 0.6667, 0.1667, 0.4817], ["N", 0.8333, 0.5, 0.4817], ["N", 0.0, 0.8333, 0.4817], ["N", 1.0, 0.3333, 0.4817], ["Ga", 0.1667, 0.6667, 0.4393], ["Ga", 0.3333, 1.0, 0.4393], ["Ga", 0.1667, 0.1667, 0.4393], ["Ga", 0.3333, 0.5, 0.4393], ["Ga", 0.5, 0.8333, 0.4393], ["Ga", 0.5, 0.3333, 0.4393], ["Ga", 0.6667, 0.6667, 0.4393], ["Ga", 0.8333, 1.0, 0.4393], ["Ga", 0.6667, 0.1667, 0.4393], ["Ga", 0.8333, 0.5, 0.4393], ["Ga", 0.0, 0.8333, 0.4393], ["Ga", 1.0, 0.3333, 0.4393], ["N", 0.0, 0.5, 0.4254], ["N", 0.1667, 0.8333, 0.4254], ["N", 0.0, 0.0, 0.4254], ["N", 0.1667, 0.3333, 0.4254], ["N", 0.3333, 0.6667, 0.4254], ["N", 0.3333, 0.1667, 0.4254], ["N", 0.5, 0.5, 0.4254], ["N", 0.6667, 0.8333, 0.4254], ["N", 0.5, 0.0, 0.4254], ["N", 0.6667, 0.3333, 0.4254], ["N", 0.8333, 0.6667, 0.4254], ["N", 0.8333, 0.1667, 0.4254], ["Ga", 0.0, 0.5, 0.383], ["Ga", 0.1667, 0.8333, 0.383], ["Ga", 0.0, 0.0, 0.383], ["Ga", 0.1667, 0.3333, 0.383], ["Ga", 0.3333, 0.6667, 0.383], ["Ga", 0.3333, 0.1667, 0.383], ["Ga", 0.5, 0.5, 0.383], ["Ga", 0.6667, 0.8333, 0.383], ["Ga", 0.5, 0.0, 0.383], ["Ga", 0.6667, 0.3333, 0.383], ["Ga", 0.8333, 0.6667, 0.383], ["Ga", 0.8333, 0.1667, 0.383], ["N", 0.1667, 0.6667, 0.3691], ["N", 0.3333, 1.0, 0.3691], ["N", 0.1667, 0.1667, 0.3691], ["N", 0.3333, 0.5, 0.3691], ["N", 0.5, 0.8333, 0.3691], ["N", 0.5, 0.3333, 0.3691], ["N", 0.6667, 0.6667, 0.3691], ["N", 0.8333, 1.0, 0.3691], ["N", 0.6667, 0.1667, 0.3691], ["N", 0.8333, 0.5, 0.3691], ["N", 0.0, 0.8333, 0.3691], ["N", 1.0, 0.3333, 0.3691], ["H", 0.3333, 1.0, 0.347], ["H", 0.1667, 0.1667, 0.347], ["H", 0.3333, 0.5, 0.347], ["H", 0.5, 0.8333, 0.347], ["H", 0.6667, 0.6667, 0.347], ["H", 0.6667, 0.1667, 0.347], ["H", 0.8333, 0.5, 0.347], ["H", 0.0, 0.8333, 0.347], ["H", 1.0, 0.3333, 0.347], ["Ga", 0.9962, 0.4948, 0.997], ["Ga", 0.1645, 0.832, 0.9992], ["Ga", 0.9986, 0.0033, 0.0019], ["Ga", 0.1648, 0.3356, 0.0029], ["Ga", 0.3316, 0.6647, 0.9974], ["Ga", 0.329, 0.1707, 0.0003], ["Ga", 0.5019, 0.499, 0.0004], ["Ga", 0.6624, 0.8292, 0.9983], ["Ga", 0.5018, 0.0015, 0.9978], ["Ga", 0.6627, 0.3295, 0.0015], ["Ga", 0.8321, 0.6669, 0.001], ["Ga", 0.8344, 0.1667, 0.9989], ["N", 0.1641, 0.6635, 0.0118], ["N", 0.3331, 0.0014, 0.0119], ["N", 0.1637, 0.168, 0.0159], ["N", 0.3362, 0.5027, 0.0133], ["N", 0.4972, 0.8321, 0.0121], ["N", 0.4985, 0.333, 0.0152], ["N", 0.666, 0.6671, 0.0142], ["N", 0.8272, 0.9961, 0.0132], ["N", 0.6666, 0.1647, 0.0136], ["N", 0.8322, 0.4989, 0.0127], ["N", 0.9996, 0.8343, 0.0143], ["N", 0.9974, 0.3344, 0.0147], ["Ga", 0.1661, 0.6656, 0.0551], ["Ga", 0.3337, 0.0003, 0.0553], ["Ga", 0.1666, 0.1668, 0.0572], ["Ga", 0.3344, 0.5012, 0.056], ["Ga", 0.4996, 0.8332, 0.0551], ["Ga", 0.4997, 0.3335, 0.0568], ["Ga", 0.6667, 0.6672, 0.0563], ["Ga", 0.8318, 0.9994, 0.0558], ["Ga", 0.6667, 0.1658, 0.0559], ["Ga", 0.8338, 0.4999, 0.0557], ["Ga", 0.0002, 0.8335, 0.0564], ["Ga", 0.9989, 0.3336, 0.0563], ["N", 0.0, 0.5, 0.0702], ["N", 0.1667, 0.8333, 0.0702], ["N", 0.0, 0.0, 0.0702], ["N", 0.1667, 0.3333, 0.0702], ["N", 0.3333, 0.6667, 0.0702], ["N", 0.3333, 0.1667, 0.0702], ["N", 0.5, 0.5, 0.0702], ["N", 0.6667, 0.8333, 0.0702], ["N", 0.5, 0.0, 0.0702], ["N", 0.6667, 0.3333, 0.0702], ["N", 0.8333, 0.6667, 0.0702], ["N", 0.8333, 0.1667, 0.0702], ["Ga", 0.0, 0.5, 0.1126], ["Ga", 0.1667, 0.8333, 0.1126], ["Ga", 0.0, 0.0, 0.1126], ["Ga", 0.1667, 0.3333, 0.1126], ["Ga", 0.3333, 0.6667, 0.1126], ["Ga", 0.3333, 0.1667, 0.1126], ["Ga", 0.5, 0.5, 0.1126], ["Ga", 0.6667, 0.8333, 0.1126], ["Ga", 0.5, 0.0, 0.1126], ["Ga", 0.6667, 0.3333, 0.1126], ["Ga", 0.8333, 0.6667, 0.1126], ["Ga", 0.8333, 0.1667, 0.1126], ["N", 0.1667, 0.6667, 0.1265], ["N", 0.3333, 1.0, 0.1265], ["N", 0.1667, 0.1667, 0.1265], ["N", 0.3333, 0.5, 0.1265], ["N", 0.5, 0.8333, 0.1265], ["N", 0.5, 0.3333, 0.1265], ["N", 0.6667, 0.6667, 0.1265], ["N", 0.8333, 1.0, 0.1265], ["N", 0.6667, 0.1667, 0.1265], ["N", 0.8333, 0.5, 0.1265], ["N", 0.0, 0.8333, 0.1265], ["N", 1.0, 0.3333, 0.1265], ["Ga", 0.1667, 0.6667, 0.1689], ["Ga", 0.3333, 1.0, 0.1689], ["Ga", 0.1667, 0.1667, 0.1689], ["Ga", 0.3333, 0.5, 0.1689], ["Ga", 0.5, 0.8333, 0.1689], ["Ga", 0.5, 0.3333, 0.1689], ["Ga", 0.6667, 0.6667, 0.1689], ["Ga", 0.8333, 1.0, 0.1689], ["Ga", 0.6667, 0.1667, 0.1689], ["Ga", 0.8333, 0.5, 0.1689], ["Ga", 0.0, 0.8333, 0.1689], ["Ga", 1.0, 0.3333, 0.1689], ["N", 0.0, 0.5, 0.1828], ["N", 0.1667, 0.8333, 0.1828], ["N", 0.0, 0.0, 0.1828], ["N", 0.1667, 0.3333, 0.1828], ["N", 0.3333, 0.6667, 0.1828], ["N", 0.3333, 0.1667, 0.1828], ["N", 0.5, 0.5, 0.1828], ["N", 0.6667, 0.8333, 0.1828], ["N", 0.5, 0.0, 0.1828], ["N", 0.6667, 0.3333, 0.1828], ["N", 0.8333, 0.6667, 0.1828], ["N", 0.8333, 0.1667, 0.1828], ["Ga", 0.0, 0.5, 0.2252], ["Ga", 0.1667, 0.8333, 0.2252], ["Ga", 0.0, 0.0, 0.2252], ["Ga", 0.1667, 0.3333, 0.2252], ["Ga", 0.3333, 0.6667, 0.2252], ["Ga", 0.3333, 0.1667, 0.2252], ["Ga", 0.5, 0.5, 0.2252], ["Ga", 0.6667, 0.8333, 0.2252], ["Ga", 0.5, 0.0, 0.2252], ["Ga", 0.6667, 0.3333, 0.2252], ["Ga", 0.8333, 0.6667, 0.2252], ["Ga", 0.8333, 0.1667, 0.2252], ["N", 0.1667, 0.6667, 0.2391], ["N", 0.3333, 1.0, 0.2391], ["N", 0.1667, 0.1667, 0.2391], ["N", 0.3333, 0.5, 0.2391], ["N", 0.5, 0.8333, 0.2391], ["N", 0.5, 0.3333, 0.2391], ["N", 0.6667, 0.6667, 0.2391], ["N", 0.8333, 1.0, 0.2391], ["N", 0.6667, 0.1667, 0.2391], ["N", 0.8333, 0.5, 0.2391], ["N", 0.0, 0.8333, 0.2391], ["N", 1.0, 0.3333, 0.2391], ["H", 0.3333, 1.0, 0.2612], ["H", 0.1667, 0.1667, 0.2612], ["H", 0.3333, 0.5, 0.2612], ["H", 0.5, 0.8333, 0.2612], ["H", 0.6667, 0.6667, 0.2612], ["H", 0.6667, 0.1667, 0.2612], ["H", 0.8333, 0.5, 0.2612], ["H", 0.0, 0.8333, 0.2612], ["H", 1.0, 0.3333, 0.2612], ["O", 0.9728, 0.0859, 0.7613], ["O", 0.1533, 0.5551, 0.7726], ["Ta", 0.6895, 0.0393, 0.6698], ["O", 0.9913, 0.5045, 0.829], ["Ta", 0.4917, 0.3107, 0.9388], ["O", 0.8094, 0.6654, 0.6507], ["O", 0.8191, 0.9583, 0.8626], ["Ca", 0.0537, 0.3394, 0.6778], ["O", 0.2346, 0.0682, 0.7797], ["O", 0.3383, 0.1255, 0.6979], ["Ta", 0.5486, 0.0635, 0.9194], ["O", 0.5477, 0.4893, 0.7678], ["N", 0.429, 0.1367, 0.9149], ["O", 0.6679, 0.8586, 0.6498], ["Ta", 0.7744, 0.2978, 0.7284], ["O", 0.8402, 0.1653, 0.6476], ["O", 0.3506, 0.681, 0.6456], ["O", 0.7188, 0.3318, 0.8332], ["O", 0.3299, 0.6551, 0.9571], ["Ca", 0.2867, 0.711, 0.7367], ["Ca", 0.0834, 0.3368, 0.7565], ["O", 0.4241, 0.9255, 0.7608], ["N", 0.5153, 0.6317, 0.9049], ["N", 0.8575, 0.3346, 0.7759], ["Ta", 0.9238, 0.3201, 0.9302], ["O", 0.4715, 0.2855, 0.8681], ["Ca", 0.0911, 0.1211, 0.8067], ["O", 0.6453, 0.7873, 0.9579], ["O", 0.6837, 0.6655, 0.693], ["Ta", 0.6752, 0.4948, 0.6774], ["O", 0.3319, 0.0316, 0.8568], ["O", 0.836, 0.6911, 0.9606], ["N", 0.1969, 0.795, 0.815], ["N", 0.5953, 0.0881, 0.8682], ["Ta", 0.4084, 0.4372, 0.808], ["O", 0.9736, 0.4656, 0.9573], ["Ta", 0.9516, 0.9066, 0.8774], ["O", 0.0429, 0.2509, 0.9124], ["O", 0.773, 0.7733, 0.7505], ["Ta", 0.2781, 0.929, 0.7845], ["O", 0.4898, 0.4715, 0.6517], ["O", 0.7503, 0.112, 0.744], ["N", 0.7203, 0.0896, 0.8128], ["Ta", 0.6668, 0.9822, 0.8484], ["O", 0.152, 0.3365, 0.9629], ["Ca", 0.4681, 0.6356, 0.6825], ["O", 0.4702, 0.0635, 0.8062], ["Ta", 0.0622, 0.626, 0.7948], ["N", 0.3505, 0.4386, 0.8477], ["Ta", 0.2739, 0.1244, 0.8836], ["Ta", 0.0037, 0.862, 0.9414], ["Ta", 0.5746, 0.6789, 0.7627], ["O", 0.4591, 0.6537, 0.7324], ["O", 0.2535, 0.3303, 0.7853], ["O", 0.4726, 0.631, 0.7981], ["Ta", 0.5249, 0.1802, 0.8415], ["O", 0.961, 0.7733, 0.8574], ["O", 0.1316, 0.823, 0.9595], ["Ca", 0.9316, 0.7097, 0.7363], ["O", 0.538, 0.502, 0.9604], ["O", 0.3136, 0.1384, 0.6459], ["Ta", 0.152, 0.1994, 0.9404], ["O", 0.455, 0.87, 0.9048], ["O", 0.208, 0.3177, 0.6481], ["N", 0.319, 0.2185, 0.9612], ["N", 0.6415, 0.8883, 0.7691], ["O", 0.5021, 0.3882, 0.699], ["Ta", 0.6678, 0.6638, 0.9339], ["Ta", 0.1988, 0.6671, 0.6675], ["O", 0.3044, 0.2907, 0.9072], ["O", 0.9576, 0.3524, 0.7199], ["O", 0.8958, 0.614, 0.7813], ["O", 0.6737, 0.3728, 0.6491], ["O", 0.2447, 0.6096, 0.8913], ["O", 0.7302, 0.2124, 0.9182], ["O", 0.0151, 0.267, 0.8245], ["Ca", 0.388, 0.2504, 0.7435], ["O", 0.691, 0.1758, 0.6963], ["Ca", 0.3164, 0.8109, 0.8582], ["O", 0.7749, 0.4655, 0.7104], ["Ca", 0.1166, 0.3888, 0.8693], ["N", 0.5094, 0.0082, 0.6529], ["O", 0.1967, 0.8408, 0.6452], ["Ta", 0.6124, 0.0497, 0.7754], ["N", 0.1186, 0.9868, 0.9084], ["Ta", 0.3348, 0.9848, 0.6718], ["O", 0.6516, 0.5634, 0.8517], ["O", 0.2233, 0.2895, 0.7049], ["Ca", 0.688, 0.4195, 0.7876], ["Ta", 0.8079, 0.9652, 0.7426], ["O", 0.6152, 0.4674, 0.9112], ["O", 0.6199, 0.3019, 0.9621], ["Ta", 0.8389, 0.8467, 0.6759], ["Ta", 0.87, 0.2999, 0.8145], ["O", 0.9458, 0.4199, 0.8943], ["O", 0.1179, 0.0891, 0.8582], ["N", 0.2732, 0.8326, 0.6966], ["N", 0.7709, 0.964, 0.6996], ["O", 0.9639, 0.8717, 0.7039], ["O", 0.4802, 0.3115, 0.8128], ["N", 0.0339, 0.5212, 0.6511], ["O", 0.5194, 0.0035, 0.9579], ["N", 0.0173, 0.0206, 0.9604], ["Ta", 0.5022, 0.4834, 0.8747], ["Ta", 0.33, 0.2822, 0.6751], ["O", 0.1441, 0.7867, 0.7591], ["O", 0.9621, 0.9646, 0.6472], ["O", 0.8567, 0.1772, 0.9601], ["O", 0.2262, 0.5623, 0.6962], ["Ta", 0.3832, 0.6858, 0.9183], ["Ca", 0.8492, 0.5276, 0.8669], ["O", 0.6011, 0.2251, 0.7541], ["O", 0.5105, 0.8202, 0.842], ["N", 0.8417, 0.7899, 0.9107]]}, "definitions": "The barrier for holes is the channel's valence edge less the insulator's, and that for electrons is the insulator's conduction edge less the channel's. By our own rule, the glass's valence edge passes over one filled level for every 20 anions, which in oxides usually puts it 0.2 to 0.7 eV under the highest, and with nitrogen can put it further. Its conduction edge passes over up to as many empty levels that are spread over fewer than ten atoms.", "run_times": ["r²SCAN and HSE06 on the channel's crystal (4 atoms): 11 s on 16 vCPUs (Intel Xeon).", "melt, quench and vibrations of the glass with PET-MAD, 6 runs (103 atoms): 727 to 2,045 s each on 4 vCPUs (AMD EPYC, Intel Xeon).", "r²SCAN relaxation of the glass in the DFT code, 6 runs (103 atoms): 327 to 917 s each on 16 vCPUs (Intel Xeon).", "levels of the glass in the DFT code, once with HSE06 and twice with dielectric-dependent PBE0, 6 runs (103 atoms): 311 to 1,018 s each on 16 vCPUs (Intel Xeon).", "melt and quench of the insulator on the channel with PET-MAD, 10 runs (282 atoms): 662 to 3,129 s each on 16 vCPUs (AMD EPYC, Intel Xeon).", "r²SCAN relaxation of the stack in the DFT code, 10 runs (372 atoms): 605 to 873 s each on 16 vCPUs (Intel Xeon)."]}